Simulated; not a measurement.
{"material": "amorphous La₀.₈Si₀.₂O₁.₆ on Si", "family": "amorphous insulators on silicon, germanium and other cubic channels", "design": {"channel": "Si", "host": "La", "guest": "Si", "share": 0.2, "nitrogen": 0}, "what": "one periodic stack of amorphous La₀.₈Si₀.₂O₁.₆ and Si(001), with two interfaces", "formula": "La32O80Si96", "method": "A stack is periodic, with two abrupt interfaces on Si(001), and has no native oxide, interlayer, hydrogen or fixed charge. The insulator has just enough extra anions to take the electrons of the faces' cut bonds. The insulator was melted and quenched between the faces by the learned potential PET-MAD, with every mass set to 25 u, under restraints that keep the channel whole, its back bonds free of anions, the anions apart and the film unpolarised. Then r²SCAN relaxed it for up to about eight steps at one k-point, with the channel's inner planes held, and lined up the two sides by the potentials at their atoms. The insulator's edges are medians over 6 cells of the glass alone, which PET-MAD quenched and r²SCAN relaxed. They are from PBE0 with 1/ε∞ of exact exchange, in one snapshot of PET-MAD's zero-point and 300 K vibrations. The channel's edges are HSE06's at r²SCAN's lattice, with the valence edge raised as spin–orbit coupling raises r²SCAN's. The code is our DFT code, but for the channel's lattice and spin–orbit shift and the glass's ε∞, which are VASP's.", "check_against_measurements": {"summary": "This method failed its check, against internal photoemission from one group on 12 channels and photoemission from seven groups on silicon. Between channels, a change in the insulator's conduction edge over the channel's valence edge was 0.68 eV off (root mean square), where 0.5 was allowed and predicting no change gives 0.70. A change of insulator was 0.69 eV off for electrons, against 0.64, and 0.87 for holes, against 0.92. Without silica, both were about twice as far off as predicting no change. Against internal photoemission, the conduction edges of insulators other than silica lay 0.5 eV too low on silicon, on average, and 0.5 eV too high on germanium. Barriers for holes were 0.7 eV too high on average, and Al₂O₃'s and HfO₂'s on silicon 0.9 to 2.3 eV too high. Nine of the alloy channels weren't compared, SiGe among them. The channel's gap, which the barrier for electrons subtracts, is unchecked, as are the density, the permittivity and the bonds.", "properties": {}}, "caveats": ["The potential feels no long-range field, and it sets where the ions near the interface end up, and so the interface's dipole. Melting eight pairs again in r²SCAN moved their mean barriers by up to 0.7 eV, and the standard errors leave that out.", "A stack has a gap if r²SCAN gives it over 0.3 eV at its one k-point. The others are averaged in, and the mean is unsound if they are the majority.", "By our own rule, a cell is partly crystallised if its cations' strongest Bragg peak is over half a perfect crystal's. Glassy ones have 0.15 to 0.4 of it, and some lie between.", "The hybrid's gaps of these glasses can miss those of real films by about 2 eV either way. Silica's is 9.9 eV against a measured 8.9 (Afanas'ev and Stesmans, 2000)."], "against_photoemission": "This very pair wasn't compared. In the check's AlLaO₃ on Si, the insulator's conduction edge over the channel's valence edge is within 0.1 eV of one group's measured value, and the barrier for holes is 0.36 eV above what follows from that group's gap of the insulator. In the check's LaLuO₃ on Si, the insulator's conduction edge over the channel's valence edge is 0.12 eV below one group's measured value, and the barrier for holes is 0.21 eV above what follows from that group's gap of the insulator. In the check's LaScO₃ on Si, the insulator's conduction edge over the channel's valence edge is 0.18 eV below one group's measured value, and the barrier for holes is within 0.1 eV of what follows from that group's gap of the insulator. This design may miss by another amount.", "this_stack": {"electron_barrier_ev": 2.797, "hole_barrier_ev": 1.922, "r2scan_gap_at_one_k_point_ev": 0.22}, "mean_of_all_stacks": {"electron_barrier_ev": 2.371, "hole_barrier_ev": 2.349, "percent_with_a_gap": 80.0}, "partly_crystallised": false, "strongest_bragg_peak_of_the_cations": 0.257, "mean_atom_of_the_channel_faces": {"bonds_to_insulator_anions": 1.875, "bonds_to_insulator_cations": 0.0, "bonds_along_the_face": 0.125, "share_with_under_four_bonds": 0.0}, "largest_force_left_ev_angstrom": 0.133, "quench_ps": 13.8, "structure_from_learned_potential": {"lattice_angstrom": [[10.88, 0.0, 0.0], [0.0, 10.88, 0.0], [0.0, 0.0, 31.574]], "sites_fractional": [["Si", 0.9799, 0.992, 0.4291], ["Si", 0.2767, 0.2737, 0.4297], ["Si", 0.0516, 0.5482, 0.43], ["Si", 0.219, 0.7065, 0.4297], ["Si", 0.5336, 0.0179, 0.4271], ["Si", 0.7421, 0.2319, 0.4279], ["Si", 0.4867, 0.483, 0.4305], ["Si", 0.7766, 0.7782, 0.4301], ["Si", 0.1286, 0.3804, 0.3883], ["Si", 0.3814, 0.1264, 0.3882], ["Si", 0.1282, 0.874, 0.3908], ["Si", 0.3773, 0.6241, 0.3871], ["Si", 0.6285, 0.3755, 0.3877], ["Si", 0.8769, 0.1254, 0.3831], ["Si", 0.6343, 0.8751, 0.3841], ["Si", 0.8851, 0.6299, 0.3896], ["Si", 0.0042, 0.2552, 0.3445], ["Si", 0.2518, 0.9999, 0.3466], ["Si", 0.0041, 0.7541, 0.3448], ["Si", 0.2527, 0.5007, 0.3437], ["Si", 0.5026, 0.2523, 0.3442], ["Si", 0.7518, 0.0024, 0.3416], ["Si", 0.5009, 0.7509, 0.3445], ["Si", 0.7554, 0.5037, 0.3464], ["Si", 0.125, 0.125, 0.3015], ["Si", 0.375, 0.375, 0.3015], ["Si", 0.125, 0.625, 0.3015], ["Si", 0.375, 0.875, 0.3015], ["Si", 0.625, 0.125, 0.3015], ["Si", 0.875, 0.375, 0.3015], ["Si", 0.625, 0.625, 0.3015], ["Si", 0.875, 0.875, 0.3015], ["Si", 0.0, 0.0, 0.2584], ["Si", 0.25, 0.25, 0.2584], ["Si", 0.0, 0.5, 0.2584], ["Si", 0.25, 0.75, 0.2584], ["Si", 0.5, 0.0, 0.2584], ["Si", 0.75, 0.25, 0.2584], ["Si", 0.5, 0.5, 0.2584], ["Si", 0.75, 0.75, 0.2584], ["Si", 0.125, 0.375, 0.2154], ["Si", 0.375, 0.125, 0.2154], ["Si", 0.125, 0.875, 0.2154], ["Si", 0.375, 0.625, 0.2154], ["Si", 0.625, 0.375, 0.2154], ["Si", 0.875, 0.125, 0.2154], ["Si", 0.625, 0.875, 0.2154], ["Si", 0.875, 0.625, 0.2154], ["Si", 0.0, 0.25, 0.1723], ["Si", 0.25, 0.0, 0.1723], ["Si", 0.0, 0.75, 0.1723], ["Si", 0.25, 0.5, 0.1723], ["Si", 0.5, 0.25, 0.1723], ["Si", 0.75, 0.0, 0.1723], ["Si", 0.5, 0.75, 0.1723], ["Si", 0.75, 0.5, 0.1723], ["Si", 0.125, 0.125, 0.1292], ["Si", 0.375, 0.375, 0.1292], ["Si", 0.125, 0.625, 0.1292], ["Si", 0.375, 0.875, 0.1292], ["Si", 0.625, 0.125, 0.1292], ["Si", 0.875, 0.375, 0.1292], ["Si", 0.625, 0.625, 0.1292], ["Si", 0.875, 0.875, 0.1292], ["Si", 0.0041, 0.9968, 0.0856], ["Si", 0.2516, 0.2508, 0.0859], ["Si", 0.0005, 0.4987, 0.0846], ["Si", 0.2519, 0.7478, 0.0833], ["Si", 0.5008, 0.999, 0.0845], ["Si", 0.7505, 0.2495, 0.0837], ["Si", 0.5, 0.4995, 0.0847], ["Si", 0.7471, 0.7486, 0.086], ["Si", 0.1312, 0.3768, 0.0411], ["Si", 0.3783, 0.1287, 0.0419], ["Si", 0.1242, 0.8704, 0.0394], ["Si", 0.3765, 0.6211, 0.0382], ["Si", 0.6202, 0.3726, 0.0398], ["Si", 0.8834, 0.1233, 0.0419], ["Si", 0.6222, 0.8692, 0.0404], ["Si", 0.8666, 0.6193, 0.0428], ["Si", 0.035, 0.2264, 0.9992], ["Si", 0.2422, 0.0169, 0.9995], ["Si", 0.9658, 0.7622, 0.9998], ["Si", 0.2687, 0.48, 0.9937], ["Si", 0.4763, 0.2718, 0.9943], ["Si", 0.7726, 0.9767, 0.0023], ["Si", 0.5249, 0.7202, 0.9941], ["Si", 0.7291, 0.5111, 0.9967], ["O", 0.2708, 0.7208, 0.4779], ["La", 0.5152, 0.7464, 0.5046], ["O", 0.9021, 0.9304, 0.7308], ["O", 0.244, 0.7306, 0.7751], ["O", 0.3829, 0.0691, 0.8696], ["O", 0.0814, 0.2679, 0.7469], ["O", 0.7189, 0.036, 0.9592], ["O", 0.3811, 0.6533, 0.5635], ["O", 0.6116, 0.8762, 0.5517], ["O", 0.8972, 0.6703, 0.6302], ["O", 0.9586, 0.138, 0.5551], ["O", 0.551, 0.0229, 0.7885], ["O", 0.4461, 0.1126, 0.5691], ["La", 0.0386, 0.9969, 0.6105], ["O", 0.8414, 0.5595, 0.8474], ["La", 0.5588, 0.9039, 0.7252], ["O", 0.0821, 0.4995, 0.7994], ["O", 0.4955, 0.9572, 0.4717], ["La", 0.6206, 0.0703, 0.5254], ["O", 0.2317, 0.2334, 0.4761], ["O", 0.8438, 0.31, 0.8806], ["Si", 0.4965, 0.7179, 0.8931], ["O", 0.9588, 0.697, 0.7366], ["O", 0.4832, 0.7607, 0.945], ["La", 0.5273, 0.0131, 0.9215], ["La", 0.9777, 0.3146, 0.8184], ["La", 0.0994, 0.3706, 0.6201], ["O", 0.7426, 0.4877, 0.7513], ["O", 0.1399, 0.1222, 0.982], ["O", 0.0616, 0.1286, 0.8553], ["O", 0.2796, 0.9665, 0.6095], ["La", 0.8015, 0.5337, 0.6835], ["La", 0.6365, 0.1219, 0.6417], ["O", 0.4462, 0.2809, 0.7353], ["La", 0.7115, 0.8019, 0.6141], ["O", 0.7748, 0.4539, 0.9523], ["O", 0.0491, 0.7835, 0.5763], ["Si", 0.0538, 0.9781, 0.85], ["O", 0.1614, 0.922, 0.8801], ["La", 0.124, 0.8677, 0.7287], ["O", 0.2929, 0.0747, 0.7814], ["La", 0.3367, 0.9046, 0.8229], ["O", 0.3617, 0.5179, 0.7837], ["La", 0.226, 0.2018, 0.9037], ["O", 0.8335, 0.1773, 0.7821], ["O", 0.7753, 0.7884, 0.7835], ["Si", 0.0393, 0.705, 0.6211], ["La", 0.4377, 0.2079, 0.8139], ["O", 0.5268, 0.2247, 0.9487], ["La", 0.4451, 0.4243, 0.6743], ["O", 0.095, 0.0524, 0.6833], ["La", 0.1336, 0.4764, 0.7295], ["O", 0.6173, 0.602, 0.5595], ["O", 0.4639, 0.4302, 0.5899], ["La", 0.9248, 0.1454, 0.7124], ["O", 0.3526, 0.7174, 0.8773], ["O", 0.006, 0.6939, 0.9568], ["O", 0.364, 0.3253, 0.8696], ["O", 0.2164, 0.5368, 0.9502], ["La", 0.0245, 0.2763, 0.4998], ["O", 0.8757, 0.8767, 0.9851], ["O", 0.6061, 0.3661, 0.8206], ["O", 0.341, 0.6157, 0.7077], ["La", 0.6574, 0.5891, 0.8085], ["La", 0.1977, 0.7623, 0.9305], ["O", 0.554, 0.9088, 0.6504], ["La", 0.6593, 0.2882, 0.7491], ["O", 0.0217, 0.0812, 0.4657], ["O", 0.5543, 0.2757, 0.5097], ["O", 0.3405, 0.9068, 0.7062], ["O", 0.9831, 0.4421, 0.6806], ["O", 0.6436, 0.1193, 0.4413], ["La", 0.1624, 0.6193, 0.5362], ["O", 0.1134, 0.368, 0.8767], ["O", 0.6529, 0.3582, 0.6754], ["Si", 0.4924, 0.5769, 0.5871], ["O", 0.3096, 0.9681, 0.957], ["La", 0.7428, 0.0017, 0.8163], ["O", 0.9125, 0.9487, 0.8648], ["O", 0.1276, 0.5859, 0.612], ["O", 0.0786, 0.9158, 0.804], ["O", 0.5586, 0.8366, 0.8702], ["Si", 0.3418, 0.1013, 0.6069], ["La", 0.6368, 0.3655, 0.893], ["Si", 0.3621, 0.6482, 0.7585], ["O", 0.2302, 0.1947, 0.5927], ["O", 0.3775, 0.3824, 0.4402], ["La", 0.2641, 0.5109, 0.8523], ["O", 0.8204, 0.9744, 0.6193], ["La", 0.3589, 0.3008, 0.5371], ["O", 0.7387, 0.7609, 0.701], ["Si", 0.8708, 0.2296, 0.5828], ["O", 0.4114, 0.1536, 0.6492], ["O", 0.5386, 0.5314, 0.4749], ["Si", 0.8423, 0.7942, 0.7366], ["La", 0.3528, 0.7942, 0.6462], ["O", 0.7241, 0.2104, 0.5751], ["O", 0.6917, 0.0972, 0.7076], ["O", 0.5553, 0.5858, 0.8821], ["La", 0.2744, 0.1567, 0.7141], ["O", 0.6293, 0.6184, 0.9832], ["O", 0.1736, 0.4116, 0.5457], ["La", 0.9852, 0.6852, 0.8202], ["O", 0.3639, 0.3673, 0.9798], ["O", 0.9191, 0.2179, 0.6314], ["La", 0.6898, 0.4151, 0.5253], ["O", 0.6716, 0.1147, 0.8759], ["O", 0.7052, 0.7299, 0.4703], ["La", 0.8656, 0.1271, 0.9126], ["O", 0.1017, 0.6412, 0.8781], ["O", 0.8986, 0.3655, 0.5619], ["O", 0.4883, 0.726, 0.7681], ["O", 0.9933, 0.2767, 0.9532], ["O", 0.878, 0.8856, 0.442], ["O", 0.2434, 0.3616, 0.6752], ["O", 0.0294, 0.5117, 0.4792], ["La", 0.9738, 0.4864, 0.9178], ["O", 0.1076, 0.7926, 0.6562], ["O", 0.8062, 0.2916, 0.4694], ["O", 0.5137, 0.6294, 0.6349]]}, "structure_after_r2scan": {"lattice_angstrom": [[10.88, 0.0, 0.0], [0.0, 10.88, 0.0], [0.0, 0.0, 31.574]], "sites_fractional": [["Si", 0.976, 0.9919, 0.4321], ["Si", 0.2731, 0.2736, 0.4321], ["Si", 0.0493, 0.5495, 0.4314], ["Si", 0.216, 0.7053, 0.4316], ["Si", 0.5298, 0.0164, 0.4295], ["Si", 0.7366, 0.2303, 0.4311], ["Si", 0.4826, 0.482, 0.433], ["Si", 0.7737, 0.778, 0.4334], ["Si", 0.1258, 0.3804, 0.3892], ["Si", 0.3785, 0.1261, 0.3897], ["Si", 0.1266, 0.874, 0.3918], ["Si", 0.3754, 0.6251, 0.3878], ["Si", 0.6262, 0.3754, 0.389], ["Si", 0.8735, 0.1267, 0.3846], ["Si", 0.632, 0.8748, 0.3856], ["Si", 0.882, 0.6299, 0.3906], ["Si", 0.0027, 0.2538, 0.3454], ["Si", 0.2504, 0.9995, 0.3474], ["Si", 0.0024, 0.7537, 0.3459], ["Si", 0.2517, 0.5, 0.3447], ["Si", 0.5012, 0.2509, 0.3455], ["Si", 0.7509, 0.0013, 0.3431], ["Si", 0.5007, 0.7503, 0.3453], ["Si", 0.7539, 0.503, 0.3473], ["Si", 0.125, 0.125, 0.3015], ["Si", 0.375, 0.375, 0.3015], ["Si", 0.125, 0.625, 0.3015], ["Si", 0.375, 0.875, 0.3015], ["Si", 0.625, 0.125, 0.3015], ["Si", 0.875, 0.375, 0.3015], ["Si", 0.625, 0.625, 0.3015], ["Si", 0.875, 0.875, 0.3015], ["Si", 0.0, 0.0, 0.2584], ["Si", 0.25, 0.25, 0.2584], ["Si", 0.0, 0.5, 0.2584], ["Si", 0.25, 0.75, 0.2584], ["Si", 0.5, 0.0, 0.2584], ["Si", 0.75, 0.25, 0.2584], ["Si", 0.5, 0.5, 0.2584], ["Si", 0.75, 0.75, 0.2584], ["Si", 0.125, 0.375, 0.2154], ["Si", 0.375, 0.125, 0.2154], ["Si", 0.125, 0.875, 0.2154], ["Si", 0.375, 0.625, 0.2154], ["Si", 0.625, 0.375, 0.2154], ["Si", 0.875, 0.125, 0.2154], ["Si", 0.625, 0.875, 0.2154], ["Si", 0.875, 0.625, 0.2154], ["Si", 0.0, 0.25, 0.1723], ["Si", 0.25, 0.0, 0.1723], ["Si", 0.0, 0.75, 0.1723], ["Si", 0.25, 0.5, 0.1723], ["Si", 0.5, 0.25, 0.1723], ["Si", 0.75, 0.0, 0.1723], ["Si", 0.5, 0.75, 0.1723], ["Si", 0.75, 0.5, 0.1723], ["Si", 0.125, 0.125, 0.1292], ["Si", 0.375, 0.375, 0.1292], ["Si", 0.125, 0.625, 0.1292], ["Si", 0.375, 0.875, 0.1292], ["Si", 0.625, 0.125, 0.1292], ["Si", 0.875, 0.375, 0.1292], ["Si", 0.625, 0.625, 0.1292], ["Si", 0.875, 0.875, 0.1292], ["Si", 0.0024, 0.9979, 0.0866], ["Si", 0.2508, 0.2512, 0.0868], ["Si", 0.0002, 0.4986, 0.086], ["Si", 0.2507, 0.7488, 0.0848], ["Si", 0.4998, 0.9999, 0.0858], ["Si", 0.75, 0.2499, 0.085], ["Si", 0.4988, 0.5005, 0.0858], ["Si", 0.7455, 0.7494, 0.0872], ["Si", 0.1278, 0.3761, 0.0429], ["Si", 0.378, 0.1287, 0.0438], ["Si", 0.1222, 0.8703, 0.0419], ["Si", 0.3725, 0.6221, 0.0406], ["Si", 0.6189, 0.3715, 0.0423], ["Si", 0.8803, 0.1241, 0.0435], ["Si", 0.6181, 0.8699, 0.0424], ["Si", 0.8661, 0.6187, 0.0455], ["Si", 0.0327, 0.2247, 0.0014], ["Si", 0.2414, 0.0148, 0.0029], ["Si", 0.964, 0.7621, 0.0035], ["Si", 0.2644, 0.4811, 0.9967], ["Si", 0.474, 0.2728, 0.9972], ["Si", 0.7684, 0.977, 0.0052], ["Si", 0.5203, 0.7211, 0.9971], ["Si", 0.7265, 0.5126, 0.0007], ["O", 0.2656, 0.7181, 0.4799], ["La", 0.5077, 0.7457, 0.5075], ["O", 0.8831, 0.9313, 0.736], ["O", 0.2314, 0.7282, 0.7805], ["O", 0.3745, 0.0691, 0.8728], ["O", 0.064, 0.2711, 0.7495], ["O", 0.7136, 0.0342, 0.9623], ["O", 0.3703, 0.659, 0.5675], ["O", 0.6014, 0.8779, 0.5538], ["O", 0.884, 0.6733, 0.6327], ["O", 0.9507, 0.1414, 0.557], ["O", 0.5419, 0.0216, 0.7922], ["O", 0.4405, 0.1175, 0.5756], ["La", 0.0287, 0.997, 0.6126], ["O", 0.8277, 0.555, 0.8489], ["La", 0.5468, 0.9109, 0.7262], ["O", 0.0732, 0.501, 0.8012], ["O", 0.4884, 0.9546, 0.4734], ["La", 0.6076, 0.0717, 0.5282], ["O", 0.2258, 0.2347, 0.4784], ["O", 0.837, 0.3123, 0.8847], ["Si", 0.489, 0.7168, 0.8958], ["O", 0.9481, 0.6977, 0.7396], ["O", 0.4775, 0.7581, 0.9481], ["La", 0.5222, 0.0134, 0.922], ["La", 0.9634, 0.3173, 0.8192], ["La", 0.0847, 0.3711, 0.6218], ["O", 0.7232, 0.4908, 0.7515], ["O", 0.1402, 0.1216, 0.9871], ["O", 0.0436, 0.1277, 0.857], ["O", 0.2679, 0.9704, 0.6133], ["La", 0.7783, 0.5334, 0.6829], ["La", 0.6183, 0.133, 0.6433], ["O", 0.4296, 0.2852, 0.7402], ["La", 0.701, 0.8079, 0.617], ["O", 0.772, 0.4559, 0.9566], ["O", 0.0395, 0.7852, 0.5791], ["Si", 0.0421, 0.9765, 0.852], ["O", 0.1495, 0.9284, 0.8839], ["La", 0.1108, 0.8679, 0.7316], ["O", 0.283, 0.0787, 0.7858], ["La", 0.337, 0.9045, 0.823], ["O", 0.3743, 0.5286, 0.7891], ["La", 0.2135, 0.1995, 0.9036], ["O", 0.8194, 0.181, 0.7839], ["O", 0.7637, 0.7822, 0.7869], ["Si", 0.0267, 0.7063, 0.6236], ["La", 0.4303, 0.21, 0.8169], ["O", 0.5247, 0.2264, 0.952], ["La", 0.4264, 0.4268, 0.6774], ["O", 0.0798, 0.0523, 0.6871], ["La", 0.1111, 0.4848, 0.7299], ["O", 0.6049, 0.5985, 0.5632], ["O", 0.4437, 0.4329, 0.5941], ["La", 0.9086, 0.147, 0.713], ["O", 0.3454, 0.7129, 0.88], ["O", 0.0026, 0.6935, 0.9608], ["O", 0.3509, 0.3269, 0.8721], ["O", 0.2076, 0.5359, 0.954], ["La", 0.0178, 0.281, 0.5022], ["O", 0.8721, 0.8758, 0.9905], ["O", 0.5992, 0.3676, 0.8231], ["O", 0.3253, 0.617, 0.7121], ["La", 0.6381, 0.589, 0.8093], ["La", 0.1894, 0.7635, 0.9304], ["O", 0.5399, 0.9128, 0.652], ["La", 0.6447, 0.2902, 0.7503], ["O", 0.0173, 0.0815, 0.4684], ["O", 0.5436, 0.2776, 0.513], ["O", 0.327, 0.905, 0.7107], ["O", 0.9602, 0.4402, 0.6827], ["O", 0.6397, 0.1171, 0.4442], ["La", 0.153, 0.6229, 0.5393], ["O", 0.1032, 0.3674, 0.8783], ["O", 0.6329, 0.3553, 0.6767], ["Si", 0.4792, 0.5781, 0.5909], ["O", 0.3073, 0.9634, 0.9609], ["La", 0.739, 0.0003, 0.8158], ["O", 0.9018, 0.9426, 0.8676], ["O", 0.114, 0.5861, 0.6151], ["O", 0.0668, 0.9125, 0.8066], ["O", 0.5474, 0.8373, 0.8731], ["Si", 0.3303, 0.105, 0.6114], ["La", 0.6349, 0.3688, 0.8944], ["Si", 0.3526, 0.6539, 0.762], ["O", 0.2201, 0.1988, 0.5965], ["O", 0.3731, 0.3827, 0.4424], ["La", 0.2524, 0.5121, 0.8523], ["O", 0.8147, 0.9751, 0.623], ["La", 0.348, 0.3018, 0.5406], ["O", 0.7244, 0.7587, 0.704], ["Si", 0.8607, 0.2311, 0.5844], ["O", 0.3952, 0.1561, 0.6549], ["O", 0.5322, 0.5322, 0.4773], ["Si", 0.8286, 0.7918, 0.7393], ["La", 0.3406, 0.7971, 0.6488], ["O", 0.714, 0.2117, 0.5769], ["O", 0.6762, 0.1006, 0.7095], ["O", 0.5535, 0.587, 0.886], ["La", 0.2552, 0.1626, 0.7187], ["O", 0.6275, 0.621, 0.989], ["O", 0.1618, 0.4134, 0.5481], ["La", 0.9702, 0.6849, 0.8217], ["O", 0.3632, 0.3708, 0.9853], ["O", 0.9061, 0.2201, 0.6334], ["La", 0.6816, 0.4167, 0.5275], ["O", 0.6674, 0.1128, 0.878], ["O", 0.7028, 0.7289, 0.4736], ["La", 0.8581, 0.1245, 0.9136], ["O", 0.0893, 0.6419, 0.8803], ["O", 0.8878, 0.3685, 0.5644], ["O", 0.4728, 0.7415, 0.7714], ["O", 0.9927, 0.272, 0.9551], ["O", 0.8751, 0.8854, 0.4452], ["O", 0.2247, 0.3655, 0.679], ["O", 0.0245, 0.5141, 0.4805], ["La", 0.966, 0.4869, 0.9185], ["O", 0.0951, 0.792, 0.6593], ["O", 0.7993, 0.2899, 0.4727], ["O", 0.5024, 0.6292, 0.6389]]}, "definitions": "The barrier for holes is the channel's valence edge less the insulator's, and that for electrons is the insulator's conduction edge less the channel's. By our own rule, the glass's valence edge passes over one filled level for every 20 anions, which in oxides usually puts it 0.2 to 0.7 eV under the highest, and with nitrogen can put it further. Its conduction edge passes over up to as many empty levels that are spread over fewer than ten atoms.", "run_times": ["r²SCAN and HSE06 on the channel's crystal in our DFT code (8 atoms): 26 s on 16 vCPUs (Intel Xeon).", "melt, quench and vibrations of the glass with PET-MAD, 6 runs (91 atoms): 763 to 1,144 s each on 4 vCPUs (Intel Xeon).", "r²SCAN relaxation of the glass in our DFT code, 6 runs (91 atoms): 180 to 575 s each on 16 vCPUs (AMD EPYC, Intel Xeon).", "levels of the glass in our DFT code, once with HSE06 and twice with dielectric-dependent PBE0, 6 runs (91 atoms): 192 to 446 s each on 16 vCPUs (AMD EPYC, Intel Xeon).", "melt and quench of the insulator on the channel with PET-MAD, 10 runs (208 atoms): 545 to 1,108 s each on 16 vCPUs (AMD EPYC, Intel Xeon).", "r²SCAN relaxation of the stack in our DFT code, 10 runs (208 atoms): 118 to 236 s each on 16 vCPUs (AMD EPYC, Intel Xeon)."]}